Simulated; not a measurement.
{"formula": "CaAc2Si2", "space_group": "P4/mbm", "property": "Bader charges", "method": {"name": "r²SCAN, with Bader's analysis of the density", "program": "our DFT code", "known_error": "In our tests on over 100 crystals, our DFT code's and VASP's mean charges of an element differed by 0.01 e in the median, and by about 0.3 e at most, in perchlorates, where our DFT code's match a calculation with all the electrons."}, "notes": ["A Bader charge is not an oxidation state: in a salt it's usually smaller, and in an alloy it also counts how the atoms share the space.", "Our own script averages the atoms' charges, and gives any maximum of the density on a bond between two like atoms of a non-metal or metalloid to those atoms.", "Electrons between the atoms, as in an electride, count as an atom's unless the density has a maximum there.", "The values leave out spin–orbit coupling."], "structure": {"cell": {"a": 7.993, "c": 4.737}, "sites": [["Ca", "2a", 0, 0, 0], ["Ac", "4h", 0.1791, 0.6791, 0.5], ["Si", "4g", 0.3918, 0.8918, 0]], "relaxed_in": "r²SCAN", "starting_structure": "a calculated one from the Alexandria database"}, "values": {"mean_charges_e": {"Ca": 1.25, "Ac": 1.25, "Si": -1.72}, "mean_basin_volumes_Å3": {"Ca": 16.4, "Ac": 31.7, "Si": 33.9}, "electrons_outside_the_atoms_per_formula_unit": 0.29}, "ground_state": {"method": "r²SCAN", "program": "our DFT code", "energy_above_hull_meV_per_atom": 0, "magnetic_order": "none"}, "notes_on_the_results": {"notes": ["The density has maxima away from the nuclei, whose 0.29 electrons per formula unit belong to no atom.", "The basins leave out 3% of the cell, where the density is under 0.001 electrons per bohr³ or belongs to no atom."]}, "run_times": {"this_property": ["Our DFT code, r²SCAN single point with Bader charges (10 atoms, 300 k-points): 15 s on 4 vCPUs (AMD EPYC)."]}}